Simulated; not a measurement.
{"formula": "Ce2AmO6", "space_group": "P-3m1", "property": "plasma frequency and Fermi velocity", "method": {"name": "r²SCAN", "program": "The DFT code and BoltzTraP2 26.3.1", "known_error": "In our tests on 28 metals, its plasma frequencies missed the measured ones by 13% in the median and were mostly too high, most of all in the magnets Fe and FeSn, at 1.7 and 2.6 times the measured."}, "notes": ["BoltzTraP2 interpolated the bands from 449 irreducible k-points. The sums over the Fermi surface are at 300 K, without spin–orbit coupling. The plasma frequency is Drude's, unscreened. All electrons are taken to have one mean free path λ, which isn't calculated. Correlations that make electrons heavier are left out.", "In reality an actinide's 5f bands are much changed by spin–orbit coupling and by correlation, which are left out, so these figures are only a rough guide wherever those bands reach the Fermi level.", "These are the figures of the magnetic order that is given, and can change much with that order.", "Where Ce's 4f states lie at the Fermi level, their correlation can make the real velocity and plasma frequency far lower.", "The remaining notes are on the crystal's structure and ground state.", "Nearly all the compounds of Am from which the hull is built are copies of like elements' compounds, so a missing competing phase is likelier than usual.", "r²SCAN leaves the 4f electron of trivalent Ce at the Fermi level, which can make an insulator a metal. A partly filled 4f shell has several states in r²SCAN, and a calculation can end in one that is up to 0.1 eV per atom above the lowest.", "A partly filled 5f shell has several states in r²SCAN, and a calculation can end in one that is up to 0.1 eV per atom above the lowest, with another gap and another ranking of the magnetic orders. In our tests against measurement, r²SCAN bound trivalent americium too weakly, by about 0.8 eV for each Am atom, and tetravalent by 0.4. So it can make americium divalent where it really isn't.", "The ground state's moments on americium are the spins alone, without the orbital moments that spin–orbit coupling brings. In trivalent americium, the usual kind, the orbital moment cancels the spin, so americium may really have no moment.", "r²SCAN can give a metal moments that are too large, or that the real one lacks, and can choose the wrong order."], "caution": "Some of these results are doubtful; see the notes after them.", "structure": {"cell": {"a": 3.807, "c": 9.512}, "sites": [["Ce", "2d", "1/3", "2/3", 0.3332], ["Am", "1a", 0, 0, 0], ["O", "2c", 0, 0, 0.2489], ["O", "2d", "1/3", "2/3", 0.0802], ["O", "2d", "1/3", "2/3", 0.5831]], "relaxed_in": "r²SCAN", "starting_structure": "a guess, made by putting other elements into another crystal's structure, with its cell estimated from like compounds, by learned potentials and a fit to DFT's volumes"}, "values": {"plasma_frequency_eV": 1.34, "rms_fermi_velocity_1e5_m_per_s": 1.94, "resistivity_times_mean_free_path_1e-16_ohm_m2": 53.8, "lowest_plasma_frequency_eV": 0.05, "highest_plasma_frequency_eV": 1.64, "resistivity_times_mean_free_path_along_best_axis_1e-16_ohm_m2": 35.9, "resistivity_times_mean_free_path_along_worst_axis_1e-16_ohm_m2": null, "spin_polarisation_of_current_percent": 100}, "ground_state": {"method": "r²SCAN", "program": "dft", "energy_above_hull_meV_per_atom": 11, "magnetic_order": "ferromagnetic", "kind_of_order_is_decided_in_this_method": false}, "notes_on_the_results": {"notes": ["The plasma frequency is 1.64 eV in the ab plane and 0.05 along c, with a root mean square of 1.34.", "The resistivity times λ is 35.9 × 10⁻¹⁶ Ω m² in the ab plane and 22000 along c, with a harmonic mean of 53.8. A product of over 999 isn't given as a value, since it is only rough, and the k-mesh's noise can make it far too low.", "The mean plasma frequency is 1.34 eV for the majority spin and 0.00 eV for the minority spin, which add in squares. In these sums the two spins have 0.24 and 0.00 states per eV and atom. With one relaxation time, the current's spin polarisation is 100%, in favour of the majority spin.", "A plasma frequency under 0.2 eV may be mostly the k-mesh's noise.", "The remaining notes are on the crystal's structure and ground state.", "The magnetic order is undecided, since the lowest states are too close to rank with confidence.", "r²SCAN puts the filled 5f levels of americium too high and the empty ones too low, which can close a gap, and then makes its magnetic order unreliable. Such salts are usually insulators, so the real crystal may well have a gap."]}, "run_times": {"this_property": ["r²SCAN single point with band energies, 5 runs (9 atoms, 1,152 k-points, spin-polarised): from 43 s (bands at 69 k-points) to 92 s (bands at 320 k-points) on 16 vCPUs (Intel Xeon), summing to 5.2 min.", "BoltzTraP2, band interpolation and Boltzmann transport, 3 runs (9 atoms, 3 bands): from 2 s (69 irreducible k-points) to 3 s (449 irreducible k-points) on 4 vCPUs (Intel Xeon), summing to 8 s.", "Together these used 85 vCPU-minutes."]}}